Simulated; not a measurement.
{"formula": "Cs2TiTe2Se", "space_group": "P-1", "property": "spin–orbit splittings at the band edges", "method": {"name": "r²SCAN with spin–orbit coupling", "program": "dft", "known_error": "In our tests on 11 semiconductors with no atom heavier than tellurium, r²SCAN's split-off energies were typically 5% under the measured ones (in Carrier and Wei, arXiv:cond-mat/0403409), while its gaps are usually too narrow, and its spin splittings have had only one test against measurement (Sakano et al., arXiv:1205.3005)."}, "notes": ["The bands, and so the gap, were made self-consistent with spin–orbit coupling, with no atom moved.", "The crystal has an inversion, which with time reversal keeps every level twofold, so no band's spins are split.", "Coordinates of k are in the reciprocal axes of the conventional cell.", "The remaining notes are on the crystal's structure and ground state.", "Without spin–orbit coupling, a narrow gap in r²SCAN+rVV10 of a compound of Sb, Te, Hg or Tl can be too wide as well as too narrow."], "structure": {"cell": {"a": 7.713, "b": 8.193, "c": 9.503, "alpha": 73.83, "beta": 70.59, "gamma": 68.42}, "sites": [["Cs", "2i", 0.0808, 0.1799, 0.1589], ["Cs", "2i", 0.3639, 0.5473, 0.3166], ["Ti", "2i", 0.3772, 0.0477, 0.6699], ["Te", "2i", 0.1485, 0.3527, 0.7282], ["Te", "2i", 0.3931, 0.8214, 0.9145], ["Se", "2i", 0.3048, 0.9328, 0.4894]], "relaxed_in": "r²SCAN+rVV10", "starting_structure": "a guess, made by putting other elements into another crystal's structure, and relaxing or resizing it with learned potentials"}, "values": {"r²SCAN_gap_without_the_coupling_eV": 1.03, "r²SCAN_gap_with_the_coupling_eV": 0.99, "valence_top_at": "near k = (0.08, 0.29, 0.33)", "conduction_bottom_at": "Γ", "valence_spin_splitting_meV": 0, "valence_spin_splitting_coefficient_α_eV_Å": 0, "conduction_spin_splitting_meV": 0, "conduction_spin_splitting_coefficient_α_eV_Å": 0}, "ground_state": {"method": "r²SCAN+rVV10", "program": "dft", "energy_above_hull_meV_per_atom": 32, "magnetic_order": "none"}, "notes_on_the_results": {"notes": ["Without the coupling, neither edge is a threefold level that lies clear of the other bands, so no split-off energy is given."]}, "run_times": {"this_property": ["r²SCAN single point (12 atoms, 3×3×3 k-mesh): 18 s on 4 vCPUs (Intel Xeon).", "r²SCAN single point (12 atoms, 80 k-points): 6 s on 16 vCPUs (AMD EPYC).", "r²SCAN single point with band energies, 3 runs (12 atoms, 3×3×3 k-mesh): from 7 s (bands at 37 k-points) to 10 s (bands at 93 k-points) on 16 vCPUs, summing to 26 s.", "r²SCAN+SOC single point with band energies (12 atoms, 3×3×3 k-mesh, with a search for the band edges over many further k-points): 37 s on 16 vCPUs (Intel Xeon).", "Together these used 20 vCPU-minutes."]}}